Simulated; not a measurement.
{"formula": "SrLaFeO4", "space_group": "I4mm", "property": "lattice thermal conductivity", "of": {"temperature_K": 300}, "method": {"name": "harmonic phonons by finite displacements in r²SCAN+U", "program": "Our DFT code for the forces and phonopy 4.13 for the interpolation, with our own scripts for the force constants and sums", "known_error": "In our tests of r²SCAN, 11 of 136 crystals with a measured structure had an imaginary mode, and in 7 crystals whose lowest mode was at 20i to 73i cm⁻¹, VASP's lay within 9 cm⁻¹ of it."}, "notes": ["Its magnetic state has less symmetry than its space group, as has any distortion that comes with it, which can split modes, and where it makes two kinds of one named point, the softer is listed.", "Wavevectors q are in the reciprocal axes of the conventional cell.", "The remaining notes are on the crystal's structure and ground state.", "In our tests on oxides, the gap in r²SCAN with a U missed measured ones by 0.5 eV on average, and was about as often too wide as too narrow.", "r²SCAN+U can choose the wrong magnetic order, or give one to a crystal that really has none."], "caution": "Some of these results are doubtful; see the notes after them.", "values": {"conductivity_W_per_m_K": null}, "structure": {"cell": {"a": 3.885, "c": 12.613}, "sites": [["Sr", "2a", 0, 0, 0], ["La", "2a", 0, 0, 0.2836], ["Fe", "2a", 0, 0, 0.6361], ["O", "2a", 0, 0, 0.4713], ["O", "2a", 0, 0, 0.8092], ["O", "4b", 0, 0.5, 0.1477]], "relaxed_in": "r²SCAN+U (U = 2.5 eV on Fe)", "starting_structure": "a calculated one from the Materials Project"}, "ground_state": {"method": "r²SCAN+U", "program": "our DFT code", "energy_above_hull_meV_per_atom": 11, "magnetic_order": "antiferromagnetic"}, "notes_on_the_results": {"notes": ["No conductivity was calculated, since the Boltzmann equation needs every phonon to be real.", "There are imaginary modes at 2 of the 5 wavevectors that were calculated. The lowest calculated mode is 73i cm⁻¹ at q = (1/2, 1/2, 0). It has 67% of its kinetic energy on O and 32% on La, and moves the atoms mostly perpendicular to c. O moves furthest. So the crystal would distort at 0 K, unless zero-point motion prevents it. Heat can make such a structure stable, which harmonic phonons can't show.", "The remaining notes are on the crystal's structure and ground state.", "The crystal lies 11 meV per atom above another structure of this formula, one from our own calculations in space group P4/nmm."]}, "run_times": {"this_property": ["Our DFT code, r²SCAN+U single point, 57 runs (spin-polarised): from 18 s (14 atoms, 128 k-points) to 33 s (28 atoms, 64 k-points) on 16 vCPUs (AMD EPYC), summing to 24 min.", "Our DFT code, PBEsol+U single point, 2 runs (14 atoms, spin-polarised): 12 s (75 k-points) and 23 s (200 k-points) on 4 vCPUs (AMD EPYC).", "Our DFT code, PBEsol+U relaxation (14 atoms, 75 k-points, spin-polarised, 6 steps): 14 s on 16 vCPUs (AMD EPYC).", "Our DFT code, PBEsol+U single point with band energies (14 atoms, 200 k-points, bands at 64 k-points, spin-polarised): 15 s on 16 vCPUs (AMD EPYC).", "Our DFT code, PBEsol+U single point with band energies (14 atoms, 200 k-points, bands at 22 k-points, spin-polarised): 31 s on 4 vCPUs (AMD EPYC).", "Our DFT code, PBEsol+U DFPT permittivity and Born charges with their ground state (14 atoms, 96 k-points, further k-points of its own for the field's response, spin-polarised): 27 s on 16 vCPUs (AMD EPYC).", "phonopy, phonon spectrum and thermal properties from given force constants (7 atoms): 3 s on 4 vCPUs (AMD EPYC).", "phonopy, phonon density of states from given force constants (7 atoms): 2 s on 4 vCPUs (AMD EPYC).", "Together these used 6.8 vCPU-hours."]}}